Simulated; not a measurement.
{"film": "amorphous HfSiO₄", "guest": "Mo", "method": "Plane-wave PAW DFT in our DFT code, at Γ, in fixed periodic cells with one added atom of the guest. Many starts were proposed by a learned potential, and r²SCAN found every structure here, with a cutoff of 330 eV, coarse grids and a held total spin. Energies are single points at those structures, with a free spin and the program's search for lower electronic states, in r²SCAN, r²SCAN+rVV10 and PBEsol at 570 eV, and in HSE06 and DD-PBE0 at 510 eV. (The cutoffs are smooth, and the program's warnings quote their upper ends, 10% higher.) Another method may prefer another site, spin or path than r²SCAN's. DD-PBE0 is PBE0 with 1/ε∞ of exact exchange, here 0.33. A full shell with a wide gap was tested for a magnetic state only in r²SCAN. There is no spin–orbit coupling, and no thermal or zero-point term. A cell's highest filled and lowest empty Kohn–Sham levels are given where they lie at the guest, shifted for its images, which can put them outside the gap.", "cells": "The film is modelled by 6 periodic cells, with no surface, which were chosen from 8 for a low energy, a wide gap and few dangling bonds. First the learned potential PET-MAD-S 1.6 quenched them from the melt at a median rate of about 70 K/ps, with springs to keep hot anions from pairing. r²SCAN, in an earlier build of our DFT code, then aged each by keeping whichever of over 100 local disturbances lowered it, and r²SCAN+rVV10 relaxed it to zero stress. This record uses 3 of them.", "check_against_measurements": "We found no measured energy of solution or charge level to check these against. Ten ions' bonds in silica, two silicate glasses and As₂Se₃ were a mean of 3.7% from those in X-ray absorption, and mostly too long, which missed our mark of 3%. The measured ions have compensating charges nearby, which these lack, and six are in a glass of another composition.", "known_errors": "Cells scatter by a median 0.14 eV, and in 10 trials another seed's first search moved the stablest energy by a mean of 0.15 eV (each about 6% of a typical one), and at worst by 0.65 eV. In cells four times as large, 9 energies at charge +1 moved by a mean of 0.02 eV (about 1%), 16 at +2 by 0.10 eV (2%), and 10 at higher charges by 0.25 eV (5%), and at worst by 0.53 eV. About a tenth of charged sites have a potential that is centred away from the guest, and can be further off. VASP's r²SCAN, at the same structures, differed from 21 energies of solution by a mean of 0.04 eV (1.5%). A search twice as hard found a site over 0.1 eV lower for 16 of 81 charges, and ended that much higher for 3. Real films have rarer and deeper sites, and other defects, than a few small cells do, and their density may differ.", "film_alone": {"atoms_in_a_cell": {"Hf": 18, "O": 72, "Si": 18}, "density_g_per_cm3": 5.52, "r²SCAN_permittivity_at_Γ_as_a_median_of_three_cells": {"static": 8.7, "optical": 3.03}, "gap_at_Γ_eV": {"r²SCAN": 4.81, "r²SCAN+rVV10": 4.77, "PBEsol": 4.25, "HSE06": 5.96, "DD-PBE0": 7.52}}, "definitions": "An energy of solution is that of moving one atom from its own crystal (bcc Mo, relaxed in each semilocal method on a dense mesh), or from the vacuum, to the lowest site found in a cell. Any electrons go to or from the middle of that method's gap. A real contact sets another Fermi level, and each eV higher adds the charge × 1 eV, so a negative energy needn't mean that the metal dissolves. A charge is the whole cell's, and needn't be the guest's oxidation state. Its images are corrected by Kumagai and Oba's scheme. Charges from 0 to +4 were tried. A learned potential relaxed over 100 starts in a cell, in its voids and its bonds, and at each charge r²SCAN relaxed the lowest few and some others. In cell 1 r²SCAN also started from low sites found there for Hf, Ga and Mn. In cell 2 r²SCAN also started from low sites found there for Nb, Au and Rh. In cell 3 r²SCAN also started from low sites found there for V, Ta and Ti. The guest replaces no atom, so a slow reaction with the film could end lower. A charge has values only if r²SCAN leaves no loose electron, hole or spin in the film in at least half of the cells, though the film's own bonds may take up or give a pair of electrons. A level under 0 or over the gap lies in a band. Two of the film's atoms count as bonded up to 0.33 Å over their covalent radii's sum, unless both are Si, Ge, B or P and they share two or more N, O or C neighbours. A bond is listed as broken or made only if their distance also changes by over 0.5 Å, and a metal's contacts with metals, Si or Ge aren't listed.", "stablest_charge_at_mid-gap": {"r²SCAN": "+2", "r²SCAN+rVV10": "+2", "PBEsol": "+3", "HSE06": "+3", "DD-PBE0": "+3"}, "its_mean_energy_of_solution_eV": {"from_its_crystal": {"r²SCAN": 1.72, "r²SCAN+rVV10": 1.62, "PBEsol": 2.61}, "from_the_free_atom": {"r²SCAN": -3.9, "r²SCAN+rVV10": -4.37, "PBEsol": -4.51, "HSE06": -4.18, "DD-PBE0": -4.51}}, "references'_moments_μB": {"the_free_atom": 6.0}, "mean_charge_levels_over_the_valence_edge_eV": {"r²SCAN": {"+4/+3": 0.92, "+3/+2": 2.29, "+2/+1": 3.13, "+1/0": 3.64}, "r²SCAN+rVV10": {"+4/+3": 0.93, "+3/+2": 2.3, "+2/+1": 3.11, "+1/0": 3.6}, "PBEsol": {"+4/+3": 1.0, "+3/+2": 2.34, "+2/+1": 2.7, "+1/0": 3.2}, "HSE06": {"+4/+3": 1.58, "+3/+2": 3.05, "+2/+1": 4.05, "+1/0": 4.47}, "DD-PBE0": {"+4/+3": 2.31, "+3/+2": 3.88, "+2/+1": 5.05, "+1/0": 5.4}}, "methods_agree_on": {"the_stablest_charge": false, "the_sign_from_its_crystal": true, "the_sign_from_the_free_atom": true}, "by_charge": {"0": {"mean_from_its_crystal_eV": {"r²SCAN": 3.68, "r²SCAN+rVV10": 3.56, "PBEsol": 4.48}, "mean_from_the_free_atom_eV": {"r²SCAN": -1.94, "r²SCAN+rVV10": -2.43, "PBEsol": -2.64, "HSE06": -1.54, "DD-PBE0": -1.47}, "r²SCAN_lowest_sites": {"cell 1": {"from_its_crystal_eV": 3.81, "film's_bonds_changed": {"broken": {"Hf–O": 4, "Si–O": 2}, "made": {"Hf–O": 4}}, "neighbours_Å": "O 2.04, O 2.04, O 2.25, O 2.29, Si 2.45", "guest's_Bader_charge_e": 1.49, "cell's_moment_μB": 2.0, "guest's_Hirshfeld_moment_μB": 2.5, "atoms_within_3.6_Å_of_the_guest_xyz": "O 0.30 1.84 -0.84; O -1.45 0.85 1.16; O 1.55 -1.13 -1.17; O 0.02 -2.22 0.57; Si 1.47 0.04 1.96; O -2.91 -1.20 -0.66; O 2.58 -1.20 1.54; Si -1.59 2.29 1.82; O -0.33 -0.54 -3.28; Hf 2.06 -2.68 0.09; Si -0.07 3.35 -0.49; Si 2.74 -0.38 -2.00; O 0.75 -0.38 3.37"}, "cell 2": {"from_its_crystal_eV": 3.67, "film's_bonds_changed": {"broken": {"Hf–O": 4}, "made": {"Hf–O": 2}}, "neighbours_Å": "O 2.14, O 2.18, O 2.39, Hf 2.83", "guest's_Bader_charge_e": 0.67, "cell's_moment_μB": 4.0, "guest's_Hirshfeld_moment_μB": 3.39, "highest_filled_level": {"over_the_film's_valence_edge_eV": 2.71, "share_on_the_guest": 0.68}, "lowest_empty_level": {"over_the_film's_valence_edge_eV": 4.7, "share_on_the_guest": 0.41}, "atoms_within_3.6_Å_of_the_guest_xyz": "O 0.59 -1.66 1.22; O -0.99 1.33 -1.43; O -0.62 1.39 1.85; Hf -1.71 -0.73 -2.13; Hf 0.70 -2.90 -0.37; O -2.85 0.84 0.64; O 2.26 -1.78 -1.10; Si -2.23 1.01 2.10; O 1.87 2.87 -0.90; Si -1.53 2.83 -1.53"}, "cell 3": {"from_its_crystal_eV": 3.55, "film's_bonds_changed": {"broken": {"Hf–O": 3, "Si–O": 1}, "made": {"Hf–O": 5, "Si–Si": 1}}, "neighbours_Å": "O 2.10, O 2.15, O 2.19, O 2.27, O 2.56", "guest's_Bader_charge_e": 1.45, "cell's_moment_μB": 4.0, "guest's_Hirshfeld_moment_μB": 3.31, "highest_filled_level": {"over_the_film's_valence_edge_eV": 2.4, "share_on_the_guest": 0.7}, "lowest_empty_level": {"over_the_film's_valence_edge_eV": 4.64, "share_on_the_guest": 0.44}, "atoms_within_3.6_Å_of_the_guest_xyz": "O -0.40 1.19 -1.69; O -1.61 -1.33 -0.51; O 1.12 1.84 0.40; O 0.47 -1.69 1.44; O 0.84 -1.65 -1.77; O 2.98 0.10 1.02; O -3.05 0.59 0.62; Si -3.12 -0.75 -0.25; Hf -0.11 3.11 -0.82; Si 2.71 1.70 0.76; Hf 0.28 0.18 -3.31; Hf -0.89 -2.68 -1.92; O 2.22 0.37 -2.65"}}}, "+1": {"mean_from_its_crystal_eV": {"r²SCAN": 2.44, "r²SCAN+rVV10": 2.35, "PBEsol": 3.41}, "mean_from_the_free_atom_eV": {"r²SCAN": -3.17, "r²SCAN+rVV10": -3.64, "PBEsol": -3.71, "HSE06": -3.03, "DD-PBE0": -3.11}, "r²SCAN_lowest_sites": {"cell 1": {"from_its_crystal_eV": 1.81, "charge_correction_in_that_eV": 0.18, "film's_bonds_changed": {"broken": {"Hf–O": 4, "Si–O": 2}, "made": {"Hf–O": 4}}, "neighbours_Å": "O 2.04, O 2.05, O 2.25, O 2.31, Si 2.46", "guest's_Bader_charge_e": 1.51, "cell's_moment_μB": 3.0, "guest's_Hirshfeld_moment_μB": 2.5, "highest_filled_level": {"over_the_film's_valence_edge_eV": 2.64, "share_on_the_guest": 0.7}, "atoms_within_3.6_Å_of_the_guest_xyz": "O -1.45 0.86 1.15; O 0.30 1.83 -0.86; O 1.54 -1.15 -1.16; O 0.02 -2.24 0.59; Si 1.45 0.04 1.99; O -2.90 -1.16 -0.63; O 2.55 -1.22 1.56; O -0.37 -0.55 -3.26; Si -1.58 2.30 1.83; Hf 2.04 -2.68 0.11; Si -0.08 3.34 -0.51; Si 2.74 -0.41 -1.98; O 0.72 -0.37 3.40"}, "cell 2": {"from_its_crystal_eV": 2.65, "charge_correction_in_that_eV": 0.23, "film's_bonds_changed": {"broken": {"Hf–O": 4}, "made": {"Hf–O": 2}}, "neighbours_Å": "O 2.11, O 2.21, O 2.24, O 2.35", "guest's_Bader_charge_e": 1.09, "cell's_moment_μB": 3.0, "guest's_Hirshfeld_moment_μB": 2.66, "highest_filled_level": {"over_the_film's_valence_edge_eV": 1.7, "share_on_the_guest": 0.75}, "lowest_empty_level": {"over_the_film's_valence_edge_eV": 3.94, "share_on_the_guest": 0.54}, "atoms_within_3.6_Å_of_the_guest_xyz": "O 0.25 -1.65 1.28; O 1.33 -1.37 -1.11; O -1.15 1.32 -1.40; O -0.91 1.30 1.73; Hf -2.06 -0.63 -1.97; Hf 0.14 -2.98 -0.25; O -3.15 0.75 0.62; O 1.58 2.85 -0.88; O 3.01 1.42 0.61; Si -2.53 0.95 2.09; O 2.19 -0.07 2.62; Si -0.17 2.69 2.37"}, "cell 3": {"from_its_crystal_eV": 2.86, "charge_correction_in_that_eV": 0.22, "film's_bonds_changed": "none", "neighbours_Å": "O 2.11, O 2.14, O 2.63", "guest's_Bader_charge_e": 0.92, "cell's_moment_μB": 5.0, "guest's_Hirshfeld_moment_μB": 4.22, "highest_filled_level": {"over_the_film's_valence_edge_eV": 2.53, "share_on_the_guest": 0.73}, "atoms_within_3.6_Å_of_the_guest_xyz": "O -1.04 -1.13 1.44; O 1.23 0.44 -1.70; O 0.50 1.57 2.05; Si 2.81 0.22 -1.33; Hf 0.03 1.45 -2.99; O 3.18 1.16 -0.07; O -3.05 -0.85 -1.36; Si -2.30 -0.84 2.43; O 3.06 -1.34 -0.93; Hf -0.84 -3.18 1.25"}}}, "+2": {"mean_from_its_crystal_eV": {"r²SCAN": 1.72, "r²SCAN+rVV10": 1.62, "PBEsol": 2.82}, "mean_from_the_free_atom_eV": {"r²SCAN": -3.9, "r²SCAN+rVV10": -4.37, "PBEsol": -4.29, "HSE06": -4.11, "DD-PBE0": -4.39}, "r²SCAN_lowest_sites": {"cell 1": {"from_its_crystal_eV": 1.67, "charge_correction_in_that_eV": 0.72, "film's_bonds_changed": {"broken": {"Hf–O": 1, "Si–O": 1}, "made": {"Hf–O": 1}}, "neighbours_Å": "O 2.09, O 2.12, O 2.24, O 2.28", "guest's_Bader_charge_e": 1.48, "cell's_moment_μB": 4.0, "guest's_Hirshfeld_moment_μB": 3.44, "highest_filled_level": {"over_the_film's_valence_edge_eV": 1.2, "share_on_the_guest": 0.78}, "atoms_within_3.6_Å_of_the_guest_xyz": "O 2.07 -0.11 -0.24; O 0.55 -1.39 1.50; O 0.00 0.70 -2.12; O -2.23 0.06 0.46; O 0.55 1.87 2.28; O 1.03 -1.80 -2.35; Si 0.11 -0.68 -3.08; O -2.20 1.84 -1.46; Hf 2.63 -1.58 1.15; Si -0.55 -2.21 2.41; Si -3.17 0.79 -0.72; Si -1.08 1.86 -2.60; O -1.84 -1.27 2.68; Si 3.28 0.74 -0.99; Si -2.98 -0.44 1.92"}, "cell 2": {"from_its_crystal_eV": 1.65, "charge_correction_in_that_eV": 0.63, "film's_bonds_changed": {"broken": {"Hf–O": 3}, "made": {"Hf–O": 2}}, "neighbours_Å": "O 2.12, O 2.14, O 2.23, O 2.28", "guest's_Bader_charge_e": 1.46, "cell's_moment_μB": 4.0, "guest's_Hirshfeld_moment_μB": 3.48, "highest_filled_level": {"over_the_film's_valence_edge_eV": 1.36, "share_on_the_guest": 0.75}, "atoms_within_3.6_Å_of_the_guest_xyz": "O -1.29 1.40 -0.94; O -1.86 -0.75 0.76; O 1.64 0.91 -1.20; O 1.43 -1.29 1.23; O -0.30 0.08 -2.96; Si -1.54 1.10 -2.54; Hf -3.11 0.88 -0.03; O -1.42 -2.41 -1.67; Si 2.79 1.67 -0.30; O 3.05 0.75 1.03; Si 0.91 -2.79 1.73; Si 3.02 -0.79 1.43"}, "cell 3": {"from_its_crystal_eV": 1.82, "charge_correction_in_that_eV": 0.79, "film's_bonds_changed": "none", "neighbours_Å": "O 2.13, O 2.19, O 2.23, O 2.23", "guest's_Bader_charge_e": 1.49, "cell's_moment_μB": 4.0, "guest's_Hirshfeld_moment_μB": 3.43, "highest_filled_level": {"over_the_film's_valence_edge_eV": 1.27, "share_on_the_guest": 0.75}, "lowest_empty_level": {"over_the_film's_valence_edge_eV": 3.85, "share_on_the_guest": 0.49}, "atoms_within_3.6_Å_of_the_guest_xyz": "O 0.07 0.97 -1.89; O 0.19 -0.57 2.11; O -1.50 1.34 0.96; O 0.72 -1.62 -1.36; O 2.79 -1.02 0.08; Hf -0.58 1.30 2.77; Hf -0.34 -0.89 -2.98; O 0.96 3.03 -0.64; Si 2.31 -2.00 -1.12; Si 0.57 2.51 -2.12; O 0.93 2.33 2.28; Si -3.08 0.92 1.12; O -3.41 -0.08 -0.07; O -2.27 -0.54 -2.58"}}}, "+3": {"mean_from_its_crystal_eV": {"r²SCAN": 1.83, "r²SCAN+rVV10": 1.71, "PBEsol": 2.61}, "mean_from_the_free_atom_eV": {"r²SCAN": -3.79, "r²SCAN+rVV10": -4.28, "PBEsol": -4.51, "HSE06": -4.18, "DD-PBE0": -4.51}, "r²SCAN_lowest_sites": {"cell 1": {"from_its_crystal_eV": 1.8, "charge_correction_in_that_eV": 1.5, "film's_bonds_changed": {"broken": {"Hf–O": 3}, "made": {"Hf–O": 3}}, "neighbours_Å": "O 2.00, O 2.09, O 2.11, O 2.14, O 2.27, O 2.30", "guest's_Bader_charge_e": 1.91, "cell's_moment_μB": 3.0, "guest's_Hirshfeld_moment_μB": 2.41, "highest_filled_level": {"over_the_film's_valence_edge_eV": 0.76, "share_on_the_guest": 0.65}, "lowest_empty_level": {"over_the_film's_valence_edge_eV": 3.08, "share_on_the_guest": 0.64}, "atoms_within_3.6_Å_of_the_guest_xyz": "O 1.38 -1.23 -0.77; O -0.90 0.56 -1.80; O 1.57 1.29 -0.57; O 0.45 -0.36 2.05; O -1.93 1.11 0.45; O -1.60 -1.28 1.04; Si -1.69 1.79 -1.05; Si -0.39 -1.80 2.10; Si -2.72 -0.05 1.37; Hf 3.08 -0.09 -0.88; O -0.67 3.01 -0.87; Si 1.16 -2.20 -2.21; O 0.67 -2.89 1.53; O 0.04 -3.11 -1.40; O 3.13 -0.83 1.18; O 1.62 2.58 1.64; Hf 2.13 0.58 2.76; O 0.73 -1.03 -3.31; Hf 1.23 3.32 -0.39"}, "cell 2": {"from_its_crystal_eV": 1.79, "charge_correction_in_that_eV": 1.38, "film's_bonds_changed": {"broken": {"Hf–O": 6}, "made": {"Hf–O": 3}}, "neighbours_Å": "O 1.99, O 2.08, O 2.15, O 2.29, O 2.40, O 2.62", "guest's_Bader_charge_e": 1.94, "cell's_moment_μB": 3.0, "guest's_Hirshfeld_moment_μB": 2.55, "highest_filled_level": {"over_the_film's_valence_edge_eV": 0.56, "share_on_the_guest": 0.72}, "lowest_empty_level": {"over_the_film's_valence_edge_eV": 3.13, "share_on_the_guest": 0.64}, "atoms_within_3.6_Å_of_the_guest_xyz": "O -1.43 -1.21 -0.67; O 0.18 -1.65 1.25; O 1.15 -1.43 -1.11; O -1.41 1.35 -1.19; O -1.25 1.25 1.62; O 2.20 1.31 0.54; Hf -0.23 -2.97 -0.26; O 1.28 2.62 -1.35; Hf -2.83 -0.19 -1.67; O 2.04 -0.16 2.69; Si 2.26 1.30 2.19; Si 1.22 -2.09 -2.59; Si -0.58 2.54 2.48"}, "cell 3": {"from_its_crystal_eV": 1.89, "charge_correction_in_that_eV": 1.76, "film's_bonds_changed": {"made": {"Hf–O": 1}}, "neighbours_Å": "O 2.03, O 2.09, O 2.09, O 2.16, O 2.25", "guest's_Bader_charge_e": 1.93, "cell's_moment_μB": 3.0, "guest's_Hirshfeld_moment_μB": 2.5, "highest_filled_level": {"over_the_film's_valence_edge_eV": 0.53, "share_on_the_guest": 0.7}, "lowest_empty_level": {"over_the_film's_valence_edge_eV": 2.89, "share_on_the_guest": 0.57}, "atoms_within_3.6_Å_of_the_guest_xyz": "O 0.78 -1.24 -1.40; O -1.63 -1.22 -0.48; O -0.33 1.28 -1.62; O 1.09 1.77 0.57; O 0.39 -1.62 1.52; O -2.71 0.80 0.76; Si -3.07 -0.58 -0.01; Hf 0.14 3.17 -0.71; Hf -0.79 -2.50 -1.94; O 3.06 0.20 1.34; Hf 0.25 0.36 -3.32; Si 2.72 1.74 0.94; O 2.19 0.62 -2.60; Si 1.55 -2.80 1.62"}}}, "+4": {"mean_from_its_crystal_eV": {"r²SCAN": 3.31, "r²SCAN+rVV10": 3.17, "PBEsol": 3.73}, "mean_from_the_free_atom_eV": {"r²SCAN": -2.31, "r²SCAN+rVV10": -2.82, "PBEsol": -3.39, "HSE06": -2.78, "DD-PBE0": -3.05}, "r²SCAN_lowest_sites": {"cell 1": {"from_its_crystal_eV": 2.49, "charge_correction_in_that_eV": 2.15, "film's_bonds_changed": {"broken": {"Hf–O": 4, "Si–O": 1}, "made": {"Hf–O": 5, "Si–O": 1}}, "neighbours_Å": "O 1.85, O 1.91, O 1.99, O 2.03, O 2.34", "guest's_Bader_charge_e": 2.22, "cell's_moment_μB": 2.0, "guest's_Hirshfeld_moment_μB": 1.58, "highest_filled_level": {"over_the_film's_valence_edge_eV": 0.65, "share_on_the_guest": 0.61}, "lowest_empty_level": {"over_the_film's_valence_edge_eV": 1.65, "share_on_the_guest": 0.61}, "atoms_within_3.6_Å_of_the_guest_xyz": "O 0.23 -0.30 -1.81; O 1.00 1.60 -0.30; O 1.64 -0.98 0.58; O -1.16 -1.21 1.15; O 0.61 0.75 2.13; Hf 1.71 1.01 -2.29; Si -1.20 -2.76 0.54; Si 1.79 -2.61 0.27; Hf 1.62 2.42 1.53; O 0.32 -3.27 0.41; Hf -1.01 -0.07 3.19; O -3.20 0.42 -1.25; O -1.91 -2.76 -0.91"}, "cell 2": {"from_its_crystal_eV": 3.62, "charge_correction_in_that_eV": 2.52, "film's_bonds_changed": {"broken": {"Hf–O": 7}, "made": {"Hf–O": 3}}, "neighbours_Å": "O 1.93, O 1.96, O 2.02, O 2.12, O 2.44, O 2.59", "guest's_Bader_charge_e": 2.3, "cell's_moment_μB": 2.0, "guest's_Hirshfeld_moment_μB": 1.68, "highest_filled_level": {"over_the_film's_valence_edge_eV": -0.69, "share_on_the_guest": 0.64}, "lowest_empty_level": {"over_the_film's_valence_edge_eV": 0.54, "share_on_the_guest": 0.67}, "atoms_within_3.6_Å_of_the_guest_xyz": "O 0.07 -1.43 1.30; O -1.43 -1.17 -0.65; O 1.14 -1.29 -1.06; O -1.32 1.29 -1.05; O -1.22 1.26 1.69; O 2.15 1.29 0.63; Hf -0.33 -2.99 -0.16; O 1.31 2.55 -1.32; Hf -2.89 -0.18 -1.64; O 2.04 -0.16 2.77; Si 2.26 1.30 2.28; Si 1.20 -2.08 -2.50; Si 2.71 2.28 -0.59"}, "cell 3": {"from_its_crystal_eV": 3.8, "charge_correction_in_that_eV": 3.09, "film's_bonds_changed": {"made": {"Hf–O": 1}}, "neighbours_Å": "O 1.92, O 2.04, O 2.05, O 2.10, O 2.11, O 2.67", "guest's_Bader_charge_e": 2.31, "cell's_moment_μB": 2.0, "guest's_Hirshfeld_moment_μB": 1.66, "highest_filled_level": {"over_the_film's_valence_edge_eV": -0.62, "share_on_the_guest": 0.62}, "lowest_empty_level": {"over_the_film's_valence_edge_eV": 0.76, "share_on_the_guest": 0.65}, "atoms_within_3.6_Å_of_the_guest_xyz": "O 0.63 -1.24 -1.33; O 0.71 1.84 0.54; O -1.76 -0.92 -0.49; O -0.48 1.26 -1.60; O 0.20 -1.54 1.43; O 2.48 0.14 0.96; Si 2.38 1.78 0.82; Hf -1.05 -2.38 -2.02; Si -3.30 -0.38 -0.10; O -3.12 1.00 0.70; O 1.94 0.66 -2.67; Hf -0.20 3.26 -0.84; Hf 0.01 0.47 -3.42; Si 1.31 -2.79 1.58"}}}}, "doubts": ["The cells are too small for a higher charge, which may be stabler.", "Some of these results are doubtful; see the notes after them."], "notes_on_the_results": {"doubts": ["At charge 0 in cell 1, in r²SCAN, r²SCAN+rVV10, PBEsol, HSE06 and DD-PBE0, an electron lies in the film, away from the guest."]}, "run_times": ["the guest's starting places, by geometry alone, 3 runs: 7 to 8 s each on 4 vCPUs (AMD EPYC).", "relaxations with a learned potential, and not DFT, 30 runs (109 atoms): 6 to 22 s each on one shared H100.", "relaxations at each charge, in r²SCAN at the searches' cutoff, in our DFT code, 3 runs (109 atoms): 346 to 386 s each on one H200.", "relaxations at each charge, in r²SCAN at the searches' cutoff, in our DFT code, 16 runs (109 atoms): 848 to 3,705 s each on 4 vCPUs (AMD EPYC, AMD EPYC 9755, Intel Xeon).", "single points in r²SCAN, then r²SCAN+rVV10, then PBEsol, with the search for lower states, in our DFT code, 18 runs (108 to 109 atoms): 161 to 467 s each on 8 vCPUs (AMD EPYC, AMD EPYC 9755).", "single points in HSE06, then DD-PBE0, with the search for lower states, in our DFT code, 15 runs (108 to 109 atoms): 18 to 52 s each on one H200.", "relaxations of the film with the guest taken out, in r²SCAN at the searches' cutoff, in our DFT code, 6 runs (108 atoms): 289 to 1,164 s each on 4 vCPUs (AMD EPYC, AMD EPYC 9755).", "single points in r²SCAN, with the search for lower states, in our DFT code, 4 runs (108 atoms): 108 to 295 s each on 8 vCPUs (AMD EPYC, AMD EPYC 9755).", "single points in HSE06, then DD-PBE0, with the search for lower states, in our DFT code, 3 runs (109 atoms): 39 to 47 s each on one H100.", "the free atom in r²SCAN, in our DFT code (1 atoms): 24 s on 8 vCPUs (AMD EPYC).", "the free atom in r²SCAN+rVV10, in our DFT code (1 atoms): 32 s on 8 vCPUs (AMD EPYC).", "the free atom in PBEsol, in our DFT code (1 atoms): 15 s on 8 vCPUs (AMD EPYC).", "the free atom in HSE06, in our DFT code (1 atoms): 23 s on 8 vCPUs (AMD EPYC).", "the free atom in DD-PBE0, in our DFT code (1 atoms): 37 s on 8 vCPUs (AMD EPYC).", "the guest's own crystal, relaxed in r²SCAN, in our DFT code (1 atoms): 11 s on 8 vCPUs (AMD EPYC).", "the guest's own crystal, relaxed in r²SCAN+rVV10, in our DFT code (1 atoms): 14 s on 8 vCPUs (AMD EPYC).", "the guest's own crystal, relaxed in PBEsol, in our DFT code (1 atoms): 8 s on 8 vCPUs (AMD EPYC)."]}